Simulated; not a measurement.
{"material": "amorphous Zn₆₀Sn₃₂Al₈ oxide", "nominal_atomic_percent": {"Al": 3.39, "O": 57.63, "Sn": 13.56, "Zn": 25.42}, "how_its_cells_were_made": "The learned potential PET-MAD-S 1.6 cooled 6 melts of about 98 atoms (starting temperature 3100 to 3600 K) at 69 to 80 K/ps, with its pressure corrected to DFT's, to 45% of their starting temperature, and then to 300 K in a few ps. VASP, in r²SCAN+rVV10 without spin, then relaxed each glass's atoms and volume at 0 K. Springs kept the hot anions from pairing. So fast a quench leaves more disorder than a real glass has, and the composition may really crystallise or unmix.", "cell": "Number 6 of 6. One cell's values scatter about the glass's.", "atoms_in_the_cell": {"Al": 4, "O": 57, "Sn": 13, "Zn": 25}, "structure": {"method": "A learned potential's quench, last relaxed in r²SCAN+rVV10 by our DFT code.", "cubic_cell_side_angstrom": 10.614, "positions_angstrom": {"Al": [[9.02, 7.47, 4.17], [9.95, 3.03, 0.0], [3.57, 2.02, 7.65], [5.19, 3.09, 3.06]], "O": [[5.73, 1.95, 4.29], [7.13, 4.57, 8.47], [1.07, 2.97, 0.2], [10.52, 6.7, 4.92], [10.01, 8.83, 8.44], [4.53, 0.71, 6.94], [4.67, 10.51, 9.87], [3.87, 5.54, 8.24], [4.07, 7.31, 10.49], [3.5, 3.59, 3.35], [9.46, 4.71, 10.46], [9.17, 2.13, 1.26], [4.23, 10.24, 2.66], [9.67, 2.26, 9.04], [6.28, 4.96, 0.38], [1.69, 9.9, 10.13], [9.02, 3.72, 6.61], [1.91, 1.68, 8.14], [9.24, 6.46, 7.66], [3.83, 6.86, 2.8], [3.45, 4.75, 0.73], [9.29, 9.83, 0.51], [6.24, 9.66, 4.61], [6.89, 1.6, 9.73], [4.01, 8.55, 7.94], [6.36, 4.2, 5.87], [1.03, 4.3, 8.24], [1.02, 6.67, 10.11], [9.24, 6.11, 2.84], [4.6, 2.79, 8.82], [9.14, 7.28, 0.2], [6.28, 7.45, 2.12], [1.02, 4.11, 5.6], [8.5, 1.12, 4.27], [2.77, 0.99, 4.64], [7.68, 6.54, 4.91], [8.7, 3.81, 3.93], [6.82, 7.72, 9.92], [5.57, 2.38, 1.52], [7.34, 1.56, 6.88], [3.85, 8.98, 4.9], [7.3, 9.7, 7.57], [9.04, 8.76, 5.58], [8.57, 8.72, 2.94], [0.56, 0.26, 3.28], [0.76, 8.27, 1.66], [5.71, 4.79, 3.05], [1.3, 9.11, 6.05], [2.96, 1.55, 1.22], [6.5, 7.0, 7.24], [1.19, 5.37, 2.37], [10.34, 1.12, 6.3], [6.81, 10.31, 1.48], [1.54, 6.88, 7.35], [3.43, 3.36, 6.44], [3.3, 6.21, 5.55], [0.8, 3.03, 3.22]], "Sn": [[7.62, 2.66, 5.27], [10.48, 7.85, 6.7], [7.73, 5.47, 6.7], [0.16, 2.68, 7.41], [10.53, 4.82, 3.99], [7.68, 8.44, 1.02], [4.95, 0.58, 1.04], [2.38, 5.04, 6.93], [4.64, 0.28, 5.0], [0.19, 8.58, 10.28], [2.98, 8.06, 6.38], [4.97, 6.11, 1.26], [2.19, 3.55, 1.73]], "Zn": [[2.38, 0.37, 2.7], [7.51, 5.32, 3.29], [1.86, 1.25, 10.08], [7.5, 10.42, 3.38], [3.38, 9.08, 9.7], [10.44, 5.61, 8.96], [5.26, 4.2, 7.62], [4.27, 5.45, 4.18], [2.77, 5.9, 9.85], [5.73, 3.22, 10.31], [8.07, 8.24, 8.53], [9.84, 1.85, 3.04], [8.67, 0.07, 6.52], [4.98, 8.47, 3.3], [6.01, 0.39, 8.32], [7.84, 2.71, 8.39], [5.21, 7.19, 8.71], [7.75, 5.71, 10.03], [6.87, 8.48, 6.04], [0.99, 0.17, 5.22], [10.29, 6.01, 1.15], [2.07, 7.15, 2.27], [2.34, 2.85, 4.77], [8.16, 0.83, 0.29], [10.2, 9.62, 2.36]]}}, "density": {"method": "The volume that VASP's r²SCAN+rVV10 gave after the learned potential's quench.", "known_error": "It was 4% from the measured density (root mean square) in 45 oxide glasses and dense films.", "g_per_cm3": 5.83}, "thermal_conductivity": {"method": "Calculated by the harmonic theory of Allen and Feldman, in r²SCAN+rVV10 without spin, by our plane-wave PAW DFT code. That relaxed the cell's atoms again at its volume, to 0.003 eV/Å, and found its force constants by perturbation theory, at 500 eV and Γ. They were interpolated to 4×4×4 wavevectors, with the long-ranged forces of the Born charges. A mode's diffusivity sums its couplings to the others by the heat flux, and we gave that sum's delta function a Gaussian's standard deviation of 1.1 meV, which is four spacings of the lower half of the modes. The modes have Bose–Einstein statistics, and the structure is frozen at every temperature. Anharmonicity, the long free paths of sound waves, any electrons' heat and a film's interfaces are left out.", "known_error": "It usually reads low, and it failed its check on films. For about 55 bulk oxide glasses at room temperature, it gave a median 0.8 of the measured value, and 0.65 to 1.1 for eight in ten. About a quarter of those were measured as diffusivities, which we multiplied by our own heat capacities. For 19 oxide and nitride films the median was 0.8 too, but that range was 0.5 to 1.6, and it predicted the changes between one laboratory's films no better than assuming none. In–Zn and In–Ga–Zn oxides read 0.45 to 0.75, and no oxide of Hf or Zr could be checked. Other temperatures are nearly unchecked, and the cold values can be much lower still, as Si₃N₄'s was at 100 K.", "at_300_k_w_per_m_k": 0.801, "along_x_y_and_z_at_300_k_w_per_m_k": [0.833, 0.812, 0.757], "by_temperature_w_per_m_k": {"100 K": 0.457, "150 K": 0.597, "200 K": 0.692, "250 K": 0.756, "300 K": 0.801, "400 K": 0.855, "500 K": 0.885, "600 K": 0.903}}, "dielectric_response": {"method": "Perturbation theory in r²SCAN+rVV10 by our DFT code, on a shifted 2×2×2 mesh, with the ions' part from the harmonic modes at Γ. One soft mode can dominate that part in a cell.", "known_error": "These weren't themselves checked against measurements. In 356 oxide cells both constants were a median 2% above those of a method in VASP, whose static constant erred by about 25% against measured oxides. That one was 1.6 to 1.8 times too high for five of nine films with much La or Zr, and only 0.4 to 0.6 of the four highest measured constants, those of Nb₂O₅, SrTa₂O₆, LaLuO₃ and a bismuth borate.", "electronic_dielectric_constant": 4.03, "static_dielectric_constant": 12.9, "mean_born_charges_e": {"Al": 2.73, "O": -2.04, "Sn": 3.95, "Zn": 2.16}}, "run_times": ["r²SCAN+rVV10 relaxation, perturbation theory with a field and Allen–Feldman sums in our DFT code (99 atoms): 588 s on 16 vCPUs (AMD EPYC)."]}